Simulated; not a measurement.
{"formula": "Sr2Rh4InSn3", "space_group": "P-4m2", "property": "Mössbauer parameters", "of": {"nucleus": "119Sn"}, "method": {"name": "r²SCAN", "program": "dft", "known_error": "In our tests its isomer shifts missed 27 measured ones by 0.12 mm/s on average, and its splittings were typically a quarter off, and too large for tin(II)."}, "notes": ["The parameters are for atoms at rest. Velocities are for the γ ray of 23.87 keV. The splitting has the sign of eQVzz, for the excited level's tabulated quadrupole moment Q of −132 mb (Stone, IAEA, INDC(NDS)-0833, 2021). A site's number counts its element's sites in the structure's order.", "The isomer shift is against CaSnO₃ or SnO₂, from the density at the nucleus by a straight line that is fitted to the measured shifts of 27 sites. How well it ranks similar crystals hasn't been tested.", "Spin–orbit coupling is left out, which can move the gradients at and beside In and Sn. In our tests it moved some heavy elements' by next to nothing, and Bi's in Bi₂Se₃ by over half."], "structure": {"cell": {"a": 4.521, "c": 10.847}, "sites": [["Sr", "2g", 0, 0.5, 0.2442], ["Rh", "1a", 0, 0, 0], ["Rh", "1b", 0.5, 0.5, 0], ["Rh", "2g", 0, 0.5, 0.633], ["In", "1c", 0.5, 0.5, 0.5], ["Sn", "1d", 0, 0, 0.5], ["Sn", "2g", 0, 0.5, 0.8756]], "relaxed_in": "r²SCAN", "starting_structure": "a calculated one from the Alexandria database"}, "values": {"sites": {"Sn1": {"isomer_shift_mm_per_s": 1.75, "quadrupole_splitting_mm_per_s": 0.6, "Vzz_1e21_V_per_m2": -7.24, "asymmetry": 0, "Vzz_axis": "along c"}, "Sn2": {"isomer_shift_mm_per_s": 1.71, "quadrupole_splitting_mm_per_s": 0.61, "Vzz_1e21_V_per_m2": -7.31, "asymmetry": 0.07, "Vzz_axis": "along c (towards a neighbouring Rh)"}}, "mean_isomer_shift_mm_per_s": 1.73}, "ground_state": {"method": "r²SCAN", "program": "dft", "energy_above_hull_meV_per_atom": 0, "magnetic_order": "none"}, "notes_on_the_results": {"notes": ["By Löwdin's projections, Sn1's valence shell holds 1.28 s and 2.60 p electrons, of which the p orbital along the axis of Vzz holds 0.96 electrons, and the two across it 0.82 each on average; Sn2's valence shell holds 1.31 s and 2.73 p electrons, of which the p orbital along the axis of Vzz holds 0.95 electrons, and the two across it 0.89 each on average. These counts move charge from anions to cations, so they compare only between sites with like neighbours, and to about 0.03 electron. In our tests an imbalance of under 0.2 electron followed the gradient poorly. In a few test crystals an s electron was worth about +3.6 mm/s of shift, and a p electron −0.4."]}, "run_times": {"this_property": ["r²SCAN single point with electric field gradients (10 atoms, 1,800 k-points): 27 s on 16 vCPUs (AMD EPYC).", "r²SCAN single point with electric field gradients (10 atoms, 784 k-points): 46 s on 4 vCPUs (AMD EPYC).", "r²SCAN single point (10 atoms, 384 k-points): 40 s on 4 vCPUs (AMD EPYC).", "Together these used 13 vCPU-minutes."]}}